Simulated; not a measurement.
{"formula": "Ca2Ag4Ga3Sn", "space_group": "P-4m2", "property": "electric field gradients and quadrupole couplings", "method": {"name": "r²SCAN", "program": "dft", "known_error": "In our tests on 74 crystals, 83 quadrupole couplings of various elements lay typically 10% from the measured ones, and within 25% four times in five, though small ones can be far off."}, "notes": ["The gradients are for atoms at rest. Vzz is the tensor's principal value of largest size. A coupling is the size of eQVzz/h, for the isotope's tabulated quadrupole moment Q (Stone, IAEA, INDC(NDS)-0833, 2021). A site's number counts its element's sites in the structure's order.", "Spin–orbit coupling is left out, which can move the gradients at and beside Sn. In our tests it moved some heavy elements' by next to nothing, and Bi's in Bi₂Se₃ by over half.", "The remaining notes are on the crystal's structure and ground state.", "r²SCAN puts grey tin, the reference for Sn, about 0.1 eV per atom too far below white tin, the metal (against the real difference in Mehl et al., arXiv:2010.07168). So a metal's formation energy can be about 0.1 eV too high for each Sn atom, as our fit to measured intermetallics also finds, with a wide scatter. That changes its energy above the hull only where elemental Sn is a competing phase."], "caution": "Some of these results are doubtful; see the notes after them.", "values": {"sites": {"Ca": {"Vzz_1e21_V_per_m2": 0.73, "asymmetry": 0.34, "isotope": "43Ca", "quadrupole_coupling_size_MHz": 0.718, "highest_NQR_line_MHz": 0.152}, "Ag1": {"Vzz_1e21_V_per_m2": 3.12, "asymmetry": 0.0}, "Ag2": {"Vzz_1e21_V_per_m2": 3.39, "asymmetry": 0.0}, "Ag3": {"Vzz_1e21_V_per_m2": -2.15, "asymmetry": 0.95}, "Ga1": {"Vzz_1e21_V_per_m2": -4.57, "asymmetry": 0.0, "Vzz_axis": "along c", "isotope": "69Ga", "quadrupole_coupling_size_MHz": 18.9, "highest_NQR_line_MHz": 9.45}, "Ga2": {"Vzz_1e21_V_per_m2": -0.63, "asymmetry": 0.43, "Vzz_axis": "along c (towards a neighbouring Ag)", "isotope": "69Ga", "quadrupole_coupling_size_MHz": 2.61, "highest_NQR_line_MHz": 1.34}, "Sn": {"Vzz_1e21_V_per_m2": -11.0, "asymmetry": 0.0}}}, "structure": {"cell": {"a": 4.42, "c": 11.019}, "sites": [["Ca", "2g", 0, 0.5, 0.2402], ["Ag", "1a", 0, 0, 0], ["Ag", "1b", 0.5, 0.5, 0], ["Ag", "2g", 0, 0.5, 0.6492], ["Ga", "1c", 0.5, 0.5, 0.5], ["Ga", "2g", 0, 0.5, 0.877], ["Sn", "1d", 0, 0, 0.5]], "relaxed_in": "r²SCAN", "starting_structure": "a calculated one from the Alexandria database"}, "ground_state": {"method": "r²SCAN", "program": "dft", "energy_above_hull_meV_per_atom": 98, "magnetic_order": "none"}, "notes_on_the_results": {"notes": ["At Ga2, a coarser mesh of k-points changes the gradient by 6%.", "By Löwdin's projections, Ga1's p orbital along the axis of Vzz holds 0.97 electrons, and the two across it 0.72 each on average; Ga2's p orbital along the axis of Vzz holds 0.90 electrons, and the two across it 0.92 each on average. These counts move charge from anions to cations, so they compare only between sites with like neighbours, and to about 0.03 electron. In our tests such counts followed large changes of a gradient, but not always those of about 10%.", "At Ca, Ag1, Ag2, Ag3 and Sn, a coarser mesh of k-points may change the gradient by up to a quarter, or by 0.04 × 10²¹ V/m² where it is small.", "Where the asymmetry is near 1, Vzz's sign and axis say little."]}, "run_times": {"this_property": ["r²SCAN single point with electric field gradients (10 atoms, 1,960 k-points): 31 s on 16 vCPUs (AMD EPYC).", "r²SCAN single point with electric field gradients (10 atoms, 800 k-points): 50 s on 4 vCPUs (AMD EPYC).", "r²SCAN single point (10 atoms, 384 k-points): 38 s on 4 vCPUs (AMD EPYC).", "Together these used 14 vCPU-minutes."]}}